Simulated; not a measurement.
{"material": "amorphous Zn₀.₆Hf₀.₄O₁.₄ on Si", "family": "amorphous insulators on silicon, germanium and other cubic channels", "design": {"channel": "Si", "host": "Zn", "guest": "Hf", "share": 0.4, "nitrogen": 0}, "what": "one periodic stack of amorphous Zn₀.₆Hf₀.₄O₁.₄ and Si(001), with two interfaces", "formula": "Hf22Zn33O93Si88", "method": "A stack is periodic, with two abrupt interfaces on Si(001), and has no native oxide, interlayer, hydrogen or fixed charge. The insulator has just enough extra anions to take the electrons of the faces' cut bonds. The insulator was melted and quenched between the faces by the learned potential PET-MAD, with every mass set to 25 u, under restraints that keep the channel whole, its back bonds free of anions, the anions apart and the film unpolarised. Then r²SCAN relaxed it for up to about eight steps at one k-point, with the channel's inner planes held, and lined up the two sides by the potentials at their atoms. The insulator's edges are medians over 6 cells of the glass alone, which PET-MAD quenched and r²SCAN relaxed. They are from PBE0 with 1/ε∞ of exact exchange, in one snapshot of PET-MAD's zero-point and 300 K vibrations. The channel's edges are HSE06's at r²SCAN's lattice, with the valence edge raised as spin–orbit coupling raises r²SCAN's. The code is our DFT code, but for the channel's lattice and spin–orbit shift and the glass's ε∞, which are VASP's.", "check_against_measurements": {"summary": "This method failed its check, against internal photoemission from one group on 12 channels and photoemission from seven groups on silicon. Between channels, a change in the insulator's conduction edge over the channel's valence edge was 0.68 eV off (root mean square), where 0.5 was allowed and predicting no change gives 0.70. A change of insulator was 0.69 eV off for electrons, against 0.64, and 0.87 for holes, against 0.92. Without silica, both were about twice as far off as predicting no change. Against internal photoemission, the conduction edges of insulators other than silica lay 0.5 eV too low on silicon, on average, and 0.5 eV too high on germanium. Barriers for holes were 0.7 eV too high on average, and Al₂O₃'s and HfO₂'s on silicon 0.9 to 2.3 eV too high. Nine of the alloy channels weren't compared, SiGe among them. The channel's gap, which the barrier for electrons subtracts, is unchecked, as are the density, the permittivity and the bonds.", "properties": {}}, "caveats": ["The potential feels no long-range field, and it sets where the ions near the interface end up, and so the interface's dipole. Melting eight pairs again in r²SCAN moved their mean barriers by up to 0.7 eV, and the standard errors leave that out.", "A stack has a gap if r²SCAN gives it over 0.3 eV at its one k-point. The others are averaged in, and the mean is unsound if they are the majority.", "By our own rule, a cell is partly crystallised if its cations' strongest Bragg peak is over half a perfect crystal's. Glassy ones have 0.15 to 0.4 of it, and some lie between.", "The hybrid's gaps of these glasses can miss those of real films by about 2 eV either way. Silica's is 9.9 eV against a measured 8.9 (Afanas'ev and Stesmans, 2000)."], "this_stack": {"electron_barrier_ev": -0.373, "hole_barrier_ev": 3.872, "r2scan_gap_at_one_k_point_ev": 0.42}, "mean_of_all_stacks": {"electron_barrier_ev": 0.155, "hole_barrier_ev": 3.345, "percent_with_a_gap": 100.0}, "partly_crystallised": false, "strongest_bragg_peak_of_the_cations": 0.34, "mean_atom_of_the_channel_faces": {"bonds_to_insulator_anions": 2.0, "bonds_to_insulator_cations": 0.0, "bonds_along_the_face": 0.0, "share_with_under_four_bonds": 0.0}, "largest_force_left_ev_angstrom": 0.203, "quench_ps": 14.7, "structure_from_learned_potential": {"lattice_angstrom": [[10.88, 0.0, 0.0], [0.0, 10.88, 0.0], [0.0, 0.0, 32.25]], "sites_fractional": [["Si", 0.9846, 0.9688, 0.427], ["Si", 0.2695, 0.2762, 0.4235], ["Si", 0.0252, 0.508, 0.4188], ["Si", 0.2208, 0.7279, 0.4223], ["Si", 0.5191, 0.0316, 0.4213], ["Si", 0.7298, 0.2379, 0.4208], ["Si", 0.4876, 0.4747, 0.4259], ["Si", 0.7708, 0.7626, 0.4218], ["Si", 0.1344, 0.3741, 0.3769], ["Si", 0.3713, 0.1298, 0.3805], ["Si", 0.1231, 0.8738, 0.3796], ["Si", 0.3795, 0.6257, 0.3845], ["Si", 0.6228, 0.3756, 0.3788], ["Si", 0.8818, 0.1244, 0.3846], ["Si", 0.6244, 0.8762, 0.382], ["Si", 0.8754, 0.6188, 0.3798], ["Si", 0.0006, 0.248, 0.3388], ["Si", 0.2496, 0.0003, 0.3385], ["Si", 0.9985, 0.7479, 0.3373], ["Si", 0.2564, 0.5052, 0.3375], ["Si", 0.4978, 0.2498, 0.337], ["Si", 0.7531, 0.0019, 0.3395], ["Si", 0.4999, 0.751, 0.3396], ["Si", 0.7491, 0.4995, 0.3374], ["Si", 0.125, 0.125, 0.2952], ["Si", 0.375, 0.375, 0.2952], ["Si", 0.125, 0.625, 0.2952], ["Si", 0.375, 0.875, 0.2952], ["Si", 0.625, 0.125, 0.2952], ["Si", 0.875, 0.375, 0.2952], ["Si", 0.625, 0.625, 0.2952], ["Si", 0.875, 0.875, 0.2952], ["Si", 0.0, 0.0, 0.253], ["Si", 0.25, 0.25, 0.253], ["Si", 0.0, 0.5, 0.253], ["Si", 0.25, 0.75, 0.253], ["Si", 0.5, 0.0, 0.253], ["Si", 0.75, 0.25, 0.253], ["Si", 0.5, 0.5, 0.253], ["Si", 0.75, 0.75, 0.253], ["Si", 0.125, 0.375, 0.2108], ["Si", 0.375, 0.125, 0.2108], ["Si", 0.125, 0.875, 0.2108], ["Si", 0.375, 0.625, 0.2108], ["Si", 0.625, 0.375, 0.2108], ["Si", 0.875, 0.125, 0.2108], ["Si", 0.625, 0.875, 0.2108], ["Si", 0.875, 0.625, 0.2108], ["Si", 0.0, 0.25, 0.1687], ["Si", 0.25, 0.0, 0.1687], ["Si", 0.0, 0.75, 0.1687], ["Si", 0.25, 0.5, 0.1687], ["Si", 0.5, 0.25, 0.1687], ["Si", 0.75, 0.0, 0.1687], ["Si", 0.5, 0.75, 0.1687], ["Si", 0.75, 0.5, 0.1687], ["Si", 0.125, 0.125, 0.1265], ["Si", 0.375, 0.375, 0.1265], ["Si", 0.125, 0.625, 0.1265], ["Si", 0.375, 0.875, 0.1265], ["Si", 0.625, 0.125, 0.1265], ["Si", 0.875, 0.375, 0.1265], ["Si", 0.625, 0.625, 0.1265], ["Si", 0.875, 0.875, 0.1265], ["Si", 0.9978, 0.004, 0.0858], ["Si", 0.2491, 0.2496, 0.0827], ["Si", 0.997, 0.5055, 0.0834], ["Si", 0.251, 0.7456, 0.0831], ["Si", 0.4954, 0.0052, 0.0829], ["Si", 0.7443, 0.2518, 0.0833], ["Si", 0.4991, 0.5016, 0.0809], ["Si", 0.7486, 0.7453, 0.0839], ["Si", 0.1213, 0.3783, 0.0427], ["Si", 0.3693, 0.1266, 0.0363], ["Si", 0.1156, 0.8728, 0.0452], ["Si", 0.3735, 0.6254, 0.0362], ["Si", 0.6216, 0.3724, 0.0369], ["Si", 0.8724, 0.1252, 0.0434], ["Si", 0.6192, 0.8705, 0.0446], ["Si", 0.8679, 0.6221, 0.0381], ["Si", 0.9842, 0.2645, 0.0018], ["Si", 0.2538, 0.9706, 0.0007], ["Si", 0.968, 0.7802, 0.0007], ["Si", 0.2558, 0.4789, 0.9961], ["Si", 0.4707, 0.2754, 0.9917], ["Si", 0.76, 0.9793, 0.0049], ["Si", 0.4829, 0.7789, 0.9959], ["Si", 0.7723, 0.4694, 0.9939], ["Zn", 0.4747, 0.8255, 0.6668], ["Zn", 0.8007, 0.3863, 0.9085], ["O", 0.2552, 0.3082, 0.6517], ["Zn", 0.4032, 0.4028, 0.6282], ["O", 0.9932, 0.9352, 0.5736], ["O", 0.0044, 0.7008, 0.5309], ["O", 0.1824, 0.9738, 0.9539], ["O", 0.7777, 0.2166, 0.7015], ["Zn", 0.7594, 0.9273, 0.6315], ["O", 0.2969, 0.8104, 0.6909], ["Zn", 0.8156, 0.1161, 0.8756], ["Hf", 0.4572, 0.2434, 0.7698], ["Zn", 0.8456, 0.9537, 0.5453], ["O", 0.5465, 0.7678, 0.9513], ["O", 0.5323, 0.0774, 0.567], ["O", 0.6748, 0.5446, 0.6888], ["O", 0.18, 0.4314, 0.8475], ["O", 0.7704, 0.3066, 0.4637], ["O", 0.6228, 0.1549, 0.7743], ["O", 0.6591, 0.8125, 0.6653], ["Hf", 0.8118, 0.1981, 0.7634], ["Zn", 0.0188, 0.81, 0.6181], ["Zn", 0.6471, 0.3348, 0.6801], ["Zn", 0.1341, 0.6071, 0.5637], ["O", 0.2292, 0.182, 0.8794], ["O", 0.7327, 0.4983, 0.9472], ["O", 0.416, 0.5396, 0.6685], ["O", 0.6684, 0.4427, 0.8627], ["Zn", 0.2076, 0.1351, 0.6565], ["Hf", 0.1653, 0.8115, 0.9213], ["O", 0.6998, 0.2965, 0.5434], ["Zn", 0.0925, 0.8372, 0.504], ["Hf", 0.1103, 0.1863, 0.7499], ["O", 0.1183, 0.621, 0.4314], ["O", 0.7494, 0.0434, 0.5112], ["O", 0.5532, 0.5161, 0.4707], ["Zn", 0.828, 0.201, 0.5094], ["Zn", 0.8399, 0.4684, 0.5969], ["Zn", 0.2771, 0.4061, 0.7041], ["Zn", 0.3067, 0.4744, 0.8048], ["O", 0.8792, 0.5989, 0.8145], ["O", 0.0351, 0.9782, 0.4737], ["O", 0.2727, 0.2909, 0.7518], ["O", 0.2986, 0.8155, 0.7761], ["O", 0.0491, 0.2093, 0.9623], ["O", 0.4962, 0.7356, 0.7312], ["O", 0.4115, 0.9989, 0.9097], ["Zn", 0.5831, 0.9987, 0.5131], ["Zn", 0.3534, 0.8916, 0.4963], ["Zn", 0.5752, 0.6871, 0.4875], ["Zn", 0.3753, 0.1323, 0.5807], ["Zn", 0.6397, 0.8677, 0.7264], ["Zn", 0.1187, 0.114, 0.9224], ["O", 0.9888, 0.1104, 0.874], ["O", 0.0533, 0.1694, 0.6187], ["O", 0.1523, 0.1056, 0.8074], ["O", 0.6155, 0.8648, 0.7861], ["Hf", 0.1746, 0.7608, 0.8239], ["O", 0.4199, 0.4533, 0.8976], ["O", 0.9152, 0.5842, 0.7162], ["Hf", 0.7249, 0.5021, 0.8097], ["Zn", 0.6891, 0.4293, 0.5024], ["O", 0.1982, 0.2329, 0.4639], ["O", 0.1987, 0.905, 0.8658], ["O", 0.3148, 0.7173, 0.9174], ["O", 0.2452, 0.7798, 0.469], ["O", 0.987, 0.3996, 0.6305], ["O", 0.0396, 0.744, 0.9581], ["O", 0.5083, 0.8144, 0.5196], ["O", 0.9565, 0.0679, 0.7442], ["O", 0.1186, 0.6291, 0.7822], ["O", 0.5819, 0.5907, 0.7866], ["Hf", 0.9016, 0.2335, 0.6525], ["O", 0.4244, 0.778, 0.6114], ["Hf", 0.0771, 0.2601, 0.8474], ["O", 0.2261, 0.941, 0.5362], ["O", 0.8113, 0.7963, 0.7335], ["O", 0.7952, 0.5332, 0.5406], ["O", 0.4941, 0.9785, 0.7043], ["O", 0.6266, 0.1324, 0.4321], ["Hf", 0.7981, 0.6796, 0.6773], ["O", 0.7334, 0.7071, 0.4662], ["O", 0.874, 0.8678, 0.4289], ["O", 0.4524, 0.3574, 0.8169], ["Hf", 0.6142, 0.0156, 0.8199], ["O", 0.2025, 0.5112, 0.95], ["O", 0.0682, 0.7918, 0.7261], ["O", 0.7855, 0.0999, 0.6202], ["O", 0.4646, 0.0001, 0.4674], ["O", 0.1682, 0.7311, 0.6052], ["O", 0.9945, 0.1901, 0.5309], ["Zn", 0.2827, 0.8667, 0.5902], ["O", 0.009, 0.8361, 0.808], ["Hf", 0.3391, 0.9537, 0.7322], ["O", 0.3375, 0.6447, 0.8346], ["O", 0.3417, 0.5473, 0.7512], ["Zn", 0.0887, 0.3153, 0.499], ["Hf", 0.2707, 0.546, 0.8943], ["Zn", 0.9479, 0.5417, 0.5081], ["Hf", 0.577, 0.0776, 0.9199], ["Zn", 0.2976, 0.6383, 0.6359], ["O", 0.5159, 0.3549, 0.7232], ["O", 0.2089, 0.0665, 0.7115], ["O", 0.5237, 0.281, 0.6269], ["O", 0.0237, 0.2824, 0.7022], ["O", 0.8043, 0.0692, 0.8127], ["O", 0.9064, 0.8564, 0.659], ["O", 0.2351, 0.2285, 0.5627], ["O", 0.6792, 0.0391, 0.9678], ["Zn", 0.0065, 0.5309, 0.8524], ["Zn", 0.8377, 0.7005, 0.562], ["O", 0.498, 0.1457, 0.8552], ["O", 0.3804, 0.3739, 0.4366], ["O", 0.3636, 0.3775, 0.9878], ["O", 0.7576, 0.3686, 0.7738], ["O", 0.5015, 0.241, 0.9425], ["Zn", 0.0137, 0.462, 0.6896], ["Hf", 0.108, 0.0781, 0.5627], ["O", 0.8793, 0.3634, 0.9864], ["O", 0.1101, 0.6689, 0.8752], ["O", 0.6953, 0.229, 0.8978], ["O", 0.6798, 0.9855, 0.8776], ["O", 0.256, 0.0308, 0.6114], ["O", 0.9865, 0.2677, 0.7913], ["Hf", 0.1471, 0.3542, 0.5986], ["Hf", 0.2155, 0.6812, 0.7267], ["Zn", 0.9544, 0.924, 0.7115], ["O", 0.8622, 0.6365, 0.6206], ["O", 0.3928, 0.0633, 0.7858], ["Hf", 0.5166, 0.5513, 0.7206], ["O", 0.7328, 0.8387, 0.5761], ["Hf", 0.4703, 0.7426, 0.797], ["O", 0.3627, 0.8719, 0.9902], ["Hf", 0.3264, 0.0467, 0.8521], ["Zn", 0.9853, 0.0093, 0.8156], ["Zn", 0.5606, 0.8066, 0.5771], ["O", 0.7607, 0.3373, 0.6286], ["Hf", 0.5309, 0.3294, 0.8768], ["O", 0.1698, 0.549, 0.6871], ["Hf", 0.653, 0.2047, 0.592], ["Zn", 0.4609, 0.8226, 0.9038], ["O", 0.8649, 0.8835, 0.9868], ["O", 0.946, 0.3757, 0.8734], ["Hf", 0.9445, 0.7047, 0.7654], ["O", 0.4592, 0.8779, 0.8427], ["O", 0.0737, 0.4449, 0.5467], ["O", 0.2704, 0.4946, 0.5966], ["O", 0.9917, 0.4415, 0.4629]]}, "structure_after_r2scan": {"lattice_angstrom": [[10.88, 0.0, 0.0], [0.0, 10.88, 0.0], [0.0, 0.0, 32.25]], "sites_fractional": [["Si", 0.9855, 0.9718, 0.4278], ["Si", 0.2733, 0.2771, 0.4235], ["Si", 0.0249, 0.5106, 0.418], ["Si", 0.2215, 0.7268, 0.4219], ["Si", 0.5233, 0.0334, 0.4199], ["Si", 0.7314, 0.2389, 0.4201], ["Si", 0.4882, 0.4761, 0.4254], ["Si", 0.7745, 0.7642, 0.422], ["Si", 0.1356, 0.3746, 0.3777], ["Si", 0.3733, 0.1307, 0.3806], ["Si", 0.124, 0.8752, 0.3807], ["Si", 0.3809, 0.6265, 0.3846], ["Si", 0.6234, 0.3768, 0.3789], ["Si", 0.8845, 0.1262, 0.3852], ["Si", 0.6267, 0.8754, 0.3824], ["Si", 0.8761, 0.6212, 0.3798], ["Si", 0.0022, 0.2491, 0.3387], ["Si", 0.2502, 0.0008, 0.3385], ["Si", 0.9999, 0.7497, 0.3373], ["Si", 0.2567, 0.5053, 0.3376], ["Si", 0.4988, 0.2507, 0.3367], ["Si", 0.7547, 0.0027, 0.3398], ["Si", 0.501, 0.7518, 0.3394], ["Si", 0.7499, 0.5006, 0.3373], ["Si", 0.125, 0.125, 0.2952], ["Si", 0.375, 0.375, 0.2952], ["Si", 0.125, 0.625, 0.2952], ["Si", 0.375, 0.875, 0.2952], ["Si", 0.625, 0.125, 0.2952], ["Si", 0.875, 0.375, 0.2952], ["Si", 0.625, 0.625, 0.2952], ["Si", 0.875, 0.875, 0.2952], ["Si", 0.0, 0.0, 0.253], ["Si", 0.25, 0.25, 0.253], ["Si", 0.0, 0.5, 0.253], ["Si", 0.25, 0.75, 0.253], ["Si", 0.5, 0.0, 0.253], ["Si", 0.75, 0.25, 0.253], ["Si", 0.5, 0.5, 0.253], ["Si", 0.75, 0.75, 0.253], ["Si", 0.125, 0.375, 0.2108], ["Si", 0.375, 0.125, 0.2108], ["Si", 0.125, 0.875, 0.2108], ["Si", 0.375, 0.625, 0.2108], ["Si", 0.625, 0.375, 0.2108], ["Si", 0.875, 0.125, 0.2108], ["Si", 0.625, 0.875, 0.2108], ["Si", 0.875, 0.625, 0.2108], ["Si", 0.0, 0.25, 0.1687], ["Si", 0.25, 0.0, 0.1687], ["Si", 0.0, 0.75, 0.1687], ["Si", 0.25, 0.5, 0.1687], ["Si", 0.5, 0.25, 0.1687], ["Si", 0.75, 0.0, 0.1687], ["Si", 0.5, 0.75, 0.1687], ["Si", 0.75, 0.5, 0.1687], ["Si", 0.125, 0.125, 0.1265], ["Si", 0.375, 0.375, 0.1265], ["Si", 0.125, 0.625, 0.1265], ["Si", 0.375, 0.875, 0.1265], ["Si", 0.625, 0.125, 0.1265], ["Si", 0.875, 0.375, 0.1265], ["Si", 0.625, 0.625, 0.1265], ["Si", 0.875, 0.875, 0.1265], ["Si", 0.9983, 0.0033, 0.0858], ["Si", 0.2499, 0.2498, 0.083], ["Si", 0.9977, 0.5045, 0.0834], ["Si", 0.2525, 0.7442, 0.0834], ["Si", 0.4978, 0.0028, 0.0834], ["Si", 0.7459, 0.2505, 0.0833], ["Si", 0.4997, 0.5001, 0.0815], ["Si", 0.7508, 0.7443, 0.084], ["Si", 0.1219, 0.3772, 0.0425], ["Si", 0.373, 0.1263, 0.0373], ["Si", 0.1171, 0.8707, 0.0458], ["Si", 0.3761, 0.6239, 0.0364], ["Si", 0.6224, 0.3719, 0.0375], ["Si", 0.8741, 0.1249, 0.0428], ["Si", 0.6221, 0.8695, 0.0447], ["Si", 0.8704, 0.6215, 0.0374], ["Si", 0.9846, 0.265, 0.0015], ["Si", 0.261, 0.9671, 0.004], ["Si", 0.9717, 0.7804, 0.0007], ["Si", 0.2586, 0.4781, 0.9975], ["Si", 0.4726, 0.2752, 0.9931], ["Si", 0.7621, 0.9784, 0.0053], ["Si", 0.4878, 0.7754, 0.9966], ["Si", 0.7712, 0.4688, 0.9947], ["Zn", 0.4819, 0.8299, 0.6665], ["Zn", 0.8055, 0.3866, 0.91], ["O", 0.2564, 0.3088, 0.6496], ["Zn", 0.4076, 0.3973, 0.6251], ["O", 0.004, 0.9428, 0.5732], ["O", 0.007, 0.7065, 0.5316], ["O", 0.1927, 0.9779, 0.9566], ["O", 0.7874, 0.2114, 0.7015], ["Zn", 0.7703, 0.9272, 0.6317], ["O", 0.3028, 0.8127, 0.6901], ["Zn", 0.8159, 0.1159, 0.8747], ["Hf", 0.4606, 0.2484, 0.7687], ["Zn", 0.852, 0.9667, 0.5484], ["O", 0.5478, 0.7666, 0.9511], ["O", 0.5352, 0.0469, 0.57], ["O", 0.682, 0.5437, 0.6887], ["O", 0.1838, 0.4355, 0.8484], ["O", 0.7706, 0.3081, 0.4635], ["O", 0.6264, 0.1632, 0.7733], ["O", 0.6676, 0.8162, 0.6657], ["Hf", 0.8172, 0.2003, 0.7634], ["Zn", 0.034, 0.8221, 0.6174], ["Zn", 0.6692, 0.3456, 0.6842], ["Zn", 0.1366, 0.6121, 0.5633], ["O", 0.2348, 0.185, 0.8823], ["O", 0.7291, 0.4956, 0.9478], ["O", 0.419, 0.5313, 0.6678], ["O", 0.6724, 0.4429, 0.862], ["Zn", 0.205, 0.1358, 0.6556], ["Hf", 0.1653, 0.8231, 0.9207], ["O", 0.7096, 0.3133, 0.5456], ["Zn", 0.0964, 0.8388, 0.5026], ["Hf", 0.1181, 0.1924, 0.7504], ["O", 0.1175, 0.6222, 0.4327], ["O", 0.74, 0.0775, 0.5272], ["O", 0.5539, 0.5189, 0.4704], ["Zn", 0.8401, 0.219, 0.5095], ["Zn", 0.8241, 0.4631, 0.5947], ["Zn", 0.2824, 0.4091, 0.7001], ["Zn", 0.311, 0.479, 0.8058], ["O", 0.8844, 0.5998, 0.8142], ["O", 0.0329, 0.9847, 0.4758], ["O", 0.2808, 0.2964, 0.7477], ["O", 0.3042, 0.8189, 0.775], ["O", 0.0431, 0.2137, 0.9593], ["O", 0.5037, 0.7376, 0.729], ["O", 0.413, 0.003, 0.9094], ["Zn", 0.5868, 0.0068, 0.5101], ["Zn", 0.3588, 0.891, 0.4936], ["Zn", 0.5795, 0.6898, 0.487], ["Zn", 0.3876, 0.1404, 0.5872], ["Zn", 0.647, 0.8704, 0.7259], ["Zn", 0.1742, 0.1424, 0.9347], ["O", 0.9855, 0.1063, 0.8663], ["O", 0.0566, 0.1707, 0.6172], ["O", 0.1798, 0.1266, 0.8075], ["O", 0.6145, 0.8687, 0.7849], ["Hf", 0.18, 0.762, 0.8235], ["O", 0.4215, 0.4571, 0.8971], ["O", 0.9211, 0.5865, 0.7147], ["Hf", 0.73, 0.5036, 0.8096], ["Zn", 0.6906, 0.4355, 0.5005], ["O", 0.2036, 0.233, 0.4647], ["O", 0.2021, 0.9098, 0.8638], ["O", 0.3116, 0.7245, 0.9184], ["O", 0.2464, 0.7792, 0.469], ["O", 0.9823, 0.3985, 0.6281], ["O", 0.0422, 0.75, 0.9569], ["O", 0.5133, 0.8191, 0.518], ["O", 0.968, 0.0658, 0.7471], ["O", 0.1246, 0.6313, 0.7813], ["O", 0.5899, 0.5939, 0.7856], ["Hf", 0.9053, 0.234, 0.6507], ["O", 0.4341, 0.7825, 0.611], ["Hf", 0.0793, 0.2567, 0.849], ["O", 0.2336, 0.941, 0.5348], ["O", 0.8185, 0.7993, 0.7334], ["O", 0.7964, 0.5399, 0.539], ["O", 0.499, 0.9826, 0.7029], ["O", 0.6318, 0.1312, 0.4338], ["Hf", 0.8042, 0.6806, 0.6761], ["O", 0.739, 0.7056, 0.4665], ["O", 0.8743, 0.8715, 0.4322], ["O", 0.4563, 0.3607, 0.816], ["Hf", 0.6102, 0.0207, 0.8182], ["O", 0.2055, 0.5122, 0.9511], ["O", 0.0745, 0.7923, 0.7256], ["O", 0.7945, 0.099, 0.6194], ["O", 0.4673, 0.005, 0.4666], ["O", 0.1778, 0.7338, 0.6046], ["O", 0.0034, 0.2022, 0.5313], ["Zn", 0.2924, 0.8704, 0.5886], ["O", 0.0148, 0.8375, 0.8067], ["Hf", 0.3448, 0.9563, 0.7307], ["O", 0.3424, 0.6494, 0.8349], ["O", 0.3515, 0.5579, 0.7527], ["Zn", 0.0943, 0.3264, 0.4961], ["Hf", 0.272, 0.5505, 0.8958], ["Zn", 0.9503, 0.551, 0.5071], ["Hf", 0.5803, 0.0796, 0.9203], ["Zn", 0.313, 0.6397, 0.6323], ["O", 0.5275, 0.3581, 0.7226], ["O", 0.2127, 0.0687, 0.7114], ["O", 0.5058, 0.2613, 0.6113], ["O", 0.0261, 0.2826, 0.7014], ["O", 0.7996, 0.0688, 0.8101], ["O", 0.9176, 0.8553, 0.6585], ["O", 0.2425, 0.2301, 0.5626], ["O", 0.6832, 0.0366, 0.967], ["Zn", 0.0121, 0.5314, 0.8526], ["Zn", 0.8355, 0.7023, 0.5621], ["O", 0.498, 0.1514, 0.855], ["O", 0.3829, 0.3749, 0.4376], ["O", 0.361, 0.3723, 0.9872], ["O", 0.7643, 0.3724, 0.7728], ["O", 0.5047, 0.2418, 0.9435], ["Zn", 0.0172, 0.4623, 0.6872], ["Hf", 0.1208, 0.0817, 0.5589], ["O", 0.8784, 0.3629, 0.9865], ["O", 0.1133, 0.6729, 0.8746], ["O", 0.6976, 0.2299, 0.8976], ["O", 0.6782, 0.9902, 0.8758], ["O", 0.2584, 0.0322, 0.6106], ["O", 0.9924, 0.2687, 0.7914], ["Hf", 0.148, 0.3548, 0.5959], ["Hf", 0.2213, 0.6829, 0.7257], ["Zn", 0.9613, 0.9251, 0.712], ["O", 0.8545, 0.6309, 0.6197], ["O", 0.407, 0.0636, 0.7845], ["Hf", 0.5219, 0.5534, 0.7202], ["O", 0.7413, 0.8461, 0.5757], ["Hf", 0.4733, 0.7439, 0.7961], ["O", 0.3692, 0.8704, 0.9922], ["Hf", 0.3281, 0.0516, 0.8508], ["Zn", 0.975, 0.0056, 0.8139], ["Zn", 0.5619, 0.8467, 0.5755], ["O", 0.75, 0.3311, 0.6291], ["Hf", 0.5339, 0.3326, 0.8774], ["O", 0.1727, 0.5494, 0.6874], ["Hf", 0.6614, 0.1906, 0.5856], ["Zn", 0.4615, 0.8261, 0.9044], ["O", 0.8672, 0.8828, 0.9874], ["O", 0.9496, 0.3765, 0.8741], ["Hf", 0.95, 0.7046, 0.7649], ["O", 0.4602, 0.8802, 0.8422], ["O", 0.0813, 0.4515, 0.5449], ["O", 0.2739, 0.4954, 0.5959], ["O", 0.9885, 0.4455, 0.4626]]}, "definitions": "The barrier for holes is the channel's valence edge less the insulator's, and that for electrons is the insulator's conduction edge less the channel's. By our own rule, the glass's valence edge passes over one filled level for every 20 anions, which in oxides usually puts it 0.2 to 0.7 eV under the highest, and with nitrogen can put it further. Its conduction edge passes over up to as many empty levels that are spread over fewer than ten atoms.", "run_times": ["r²SCAN and HSE06 on the channel's crystal in our DFT code (8 atoms): 26 s on 16 vCPUs (Intel Xeon).", "melt, quench and vibrations of the glass with PET-MAD, 6 runs (120 atoms): 1,424 to 3,411 s each on 4 vCPUs (AMD EPYC, Intel Xeon).", "r²SCAN relaxation of the glass in our DFT code, 6 runs (120 atoms): 256 to 557 s each on 16 vCPUs (AMD EPYC, Intel Xeon).", "levels of the glass in our DFT code, once with HSE06 and twice with dielectric-dependent PBE0, 6 runs (120 atoms): 662 to 1,218 s each on 16 vCPUs (AMD EPYC, Intel Xeon).", "melt and quench of the insulator on the channel with PET-MAD, 10 runs (236 atoms): 957 to 4,387 s each on 16 vCPUs (AMD EPYC, Intel Xeon).", "r²SCAN relaxation of the stack in our DFT code, 10 runs (236 atoms): 171 to 645 s each on 16 vCPUs (AMD EPYC, Intel Xeon)."]}